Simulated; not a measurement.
{"formula": "Ti2RhPd", "space_group": "P4/mmm", "property": "altermagnetism and spin splitting", "method": {"name": "r²SCAN", "program": "dft", "known_error": "Its classing of a given order agreed with a second analysis for all 137 antiferromagnets in our tests, so it is as sure as the calculated order and structure."}, "notes": ["The remaining notes are on the crystal's structure and ground state.", "r²SCAN can give a metal moments that are too large, or that the real one lacks, and can choose the wrong order."], "values": {"is_altermagnet": false, "largest_spin_moment_within_a_sphere_μB": 0.5}, "structure": {"cell": {"a": 4.075, "c": 3.63}, "sites": [["Ti", "2e", 0, 0.5, 0.5], ["Rh", "1a", 0, 0, 0], ["Pd", "1c", 0.5, 0.5, 0]], "relaxed_in": "r²SCAN", "starting_structure": "a calculated one from the Alexandria database"}, "ground_state": {"method": "r²SCAN", "program": "dft", "energy_above_hull_meV_per_atom": 50, "magnetic_order": "antiferromagnetic"}, "notes_on_the_results": {"notes": ["In the calculated order, spins are parallel out to 2.88 Å, and opposed in all of the Ti–Ti pairs at 3.63 Å and in none at 4.08 Å. The real crystal's pattern can be another.", "It isn't an altermagnet, since a translation takes one spin's atoms to the other's, which makes the two spins' bands the same at every k-point. None of the orders that were searched is one."]}}